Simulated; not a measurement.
{"formula": "AlSb", "space_group": "P4_2/mnm", "property": "electric field gradients and quadrupole couplings", "method": {"name": "r²SCAN+rVV10", "program": "dft", "known_error": "In our tests on 74 crystals, 83 quadrupole couplings of various elements lay typically 10% from the measured ones, and within 25% four times in five, though small ones can be far off."}, "notes": ["The gradients are for atoms at rest. Vzz is the tensor's principal value of largest size. A coupling is the size of eQVzz/h, for the isotope's tabulated quadrupole moment Q (Stone, IAEA, INDC(NDS)-0833, 2021).", "Spin–orbit coupling is left out, which can move the gradients at and beside Sb. In our tests it moved some heavy elements' by next to nothing, and Bi's in Bi₂Se₃ by over half.", "The remaining notes are on the crystal's structure and ground state.", "Without spin–orbit coupling, a narrow gap in r²SCAN+rVV10 of a compound of Sb, Te, Hg or Tl can be too wide as well as too narrow.", "With spin–orbit coupling a gap in r²SCAN+rVV10 is usually too narrow, so it needn't be nearer the real one than the gap without."], "structure": {"cell": {"a": 7.489, "c": 4.374}, "sites": [["Al", "4f", 0.1721, 0.1721, 0], ["Sb", "4g", 0.1864, 0.8136, 0]], "relaxed_in": "r²SCAN+rVV10", "starting_structure": "a calculated one from the Alexandria database"}, "values": {"sites": {"Al": {"Vzz_1e21_V_per_m2": 0.58, "asymmetry": 0.25, "isotope": "27Al", "quadrupole_coupling_size_MHz": 2.04, "highest_NQR_line_MHz": 0.606}, "Sb": {"Vzz_1e21_V_per_m2": 0.91, "asymmetry": 0.1, "Vzz_axis": "at right angles to c", "isotope": "121Sb", "quadrupole_coupling_size_MHz": 12.0, "highest_NQR_line_MHz": 3.58}}}, "ground_state": {"method": "r²SCAN+rVV10", "program": "dft", "energy_above_hull_meV_per_atom": 84, "magnetic_order": "none"}, "notes_on_the_results": {"notes": ["Among the atoms of Sb, Vzz lies along 2 different directions.", "By Löwdin's projections, Sb's p orbital along the axis of Vzz holds 1.24 electrons, and the two across it 1.20 each on average. These counts move charge from anions to cations, so they compare only between sites with like neighbours, and to about 0.03 electron. In our tests an imbalance of under 0.2 electron followed the gradient poorly.", "The remaining notes are on the crystal's structure and ground state.", "The crystal lies 84 meV per atom above another structure of this formula, a measured one (COD 9008832) in space group F-43m."]}, "run_times": {"this_property": ["r²SCAN+rVV10 single point with electric field gradients (8 atoms, 160 k-points): 9 s on 4 vCPUs (AMD EPYC).", "r²SCAN+rVV10 single point (8 atoms, 160 k-points): 11 s on 4 vCPUs (AMD EPYC).", "Together these used 80 vCPU-seconds."]}}